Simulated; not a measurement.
{"formula": "Ba6Mg7F26", "space_group": "Immm", "property": "electric field gradients and quadrupole couplings", "method": {"name": "r²SCAN", "program": "dft", "known_error": "In our tests on 74 crystals, 83 quadrupole couplings of various elements lay typically 10% from the measured ones, and within 25% four times in five, though small ones can be far off."}, "notes": ["The gradients are for atoms at rest. Vzz is the tensor's principal value of largest size. A coupling is the size of eQVzz/h, for the isotope's tabulated quadrupole moment Q (Stone, IAEA, INDC(NDS)-0833, 2021). A site's number counts its element's sites in the structure's order.", "The remaining notes are on the crystal's structure and ground state.", "The gap of a halide in r²SCAN is typically 25 to 35% too narrow, by our tests."], "caution": "Some of these results are doubtful; see the notes after them.", "values": {"sites": {"Ba1": {"Vzz_1e21_V_per_m2": -10.3, "asymmetry": 0.13, "isotope": "137Ba", "quadrupole_coupling_size_MHz": 58.5, "highest_NQR_line_MHz": 29.4}, "Ba2": {"Vzz_1e21_V_per_m2": 4.16, "asymmetry": 0.35, "isotope": "137Ba", "quadrupole_coupling_size_MHz": 23.8, "highest_NQR_line_MHz": 12.1}, "Mg1": {"Vzz_1e21_V_per_m2": -0.63, "asymmetry": 0.88, "Vzz_axis": "along c (towards a neighbouring F)", "isotope": "25Mg", "quadrupole_coupling_size_MHz": 3.02, "highest_NQR_line_MHz": 0.815}, "Mg2": {"Vzz_1e21_V_per_m2": -0.23, "asymmetry": 0.75, "Vzz_axis": "along a", "isotope": "25Mg", "quadrupole_coupling_size_MHz": 1.12, "highest_NQR_line_MHz": 0.309}, "Mg3": {"Vzz_1e21_V_per_m2": -1.78, "asymmetry": 0.42, "Vzz_axis": "along c (towards a neighbouring F)", "isotope": "25Mg", "quadrupole_coupling_size_MHz": 8.55, "highest_NQR_line_MHz": 2.48}, "Mg4": {"Vzz_1e21_V_per_m2": 1.57, "asymmetry": 0.17, "Vzz_axis": "along c (towards a neighbouring F)", "isotope": "25Mg", "quadrupole_coupling_size_MHz": 7.55, "highest_NQR_line_MHz": 2.25}, "F1": {"Vzz_1e21_V_per_m2": 1.3, "asymmetry": 0.93}, "F2": {"Vzz_1e21_V_per_m2": 2.67, "asymmetry": 0.09}, "F3": {"Vzz_1e21_V_per_m2": -4.59, "asymmetry": 0.74}, "F4": {"Vzz_1e21_V_per_m2": -1.62, "asymmetry": 0.46}, "F5": {"Vzz_1e21_V_per_m2": 3.31, "asymmetry": 0.17}, "F6": {"Vzz_1e21_V_per_m2": 2.49, "asymmetry": 0.31}, "F7": {"Vzz_1e21_V_per_m2": 1.94, "asymmetry": 0.33}}}, "structure": {"cell": {"a": 5.834, "b": 12.132, "c": 15.038}, "sites": [["Ba", "4i", 0, 0, 0.1468], ["Ba", "8l", 0, 0.2395, 0.351], ["Mg", "2b", 0, 0.5, 0.5], ["Mg", "4f", 0.2532, 0.5, 0], ["Mg", "4g", 0, 0.2323, 0], ["Mg", "4j", 0.5, 0, 0.2789], ["F", "4i", 0, 0, 0.4113], ["F", "4j", 0.5, 0, 0.1303], ["F", "4j", 0.5, 0, 0.4108], ["F", "8l", 0, 0.2193, 0.1274], ["F", "8n", 0.2507, 0.1123, 0], ["F", "8n", 0.2562, 0.3367, 0], ["F", "16o", 0.2322, 0.3865, 0.2421]], "relaxed_in": "r²SCAN", "starting_structure": "a calculated one from the Materials Project"}, "ground_state": {"method": "r²SCAN", "program": "dft", "energy_above_hull_meV_per_atom": 1, "magnetic_order": "none"}, "notes_on_the_results": {"notes": ["Where the asymmetry is near 1, Vzz's sign and axis say little."]}, "run_times": {"this_property": ["r²SCAN single point with electric field gradients (39 atoms, 81 k-points): 12 s on 16 vCPUs (AMD EPYC)."]}}